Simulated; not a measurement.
{"formula": "Cu5Ge", "space_group": "C2/m", "property": "optical response and colour of a metal", "method": {"name": "r²SCAN", "program": "dft", "known_error": "In our tests on 21 metals, its reflectance near 633 nm missed the measured one by 4 percentage points in the median, but by 19 to 28 in copper, TiN and AuAl₂, and in an earlier test by 38 in VN."}, "notes": ["The spectrum is that of independent particles, without local fields or spin–orbit coupling. The free electrons' damping isn't calculated, but taken as 0.1 eV. The transitions between bands are smeared by 0.1 eV, and their lifetimes, which would smooth peaks and dips, are left out.", "A reflectance is a flat surface's at normal incidence, and the colour is that of its mirror reflection in daylight. They and ε are means over polarisations. The film is free-standing and has that mean ε, and the sunlight is AM1.5G. The sphere is far smaller than the wavelength, and a value for a range is a mean over photon energy.", "r²SCAN puts the filled d bands of Cu too high, so any transitions from them begin too low, in a true metal by some tenths of an eV.", "The lowest plasmon is taken as the first energy at which ε₁ rises through zero with an ε₂ under 2, or under 5 if that zero is sharp. The strongest peak of energy loss can lie far higher. Over 8 eV ε₁ often grazes zero, so the plasmon can be many eV wide, and another zero could have counted. Its energy hasn't been tested against measurement."], "structure": {"cell": {"a": 8.09, "b": 3.684, "c": 5.127, "beta": 109.12}, "sites": [["Cu", "2a", 0, 0, 0], ["Cu", "4i", 0.3295, 0, 0.671], ["Cu", "4i", 0.3365, 0, 0.1637], ["Ge", "2c", 0, 0, 0.5]], "relaxed_in": "r²SCAN", "starting_structure": "a calculated one from the Alexandria database"}, "values": {"unscreened_plasma_energy_of_free_electrons_eV": 7.67, "least_unscreened_plasma_energy_over_polarisations_eV": 7.14, "polarisation_of_plasmon_and_onset": "in the direction in which the crystal conducts best", "lowest_plasmon_eV": 17.54, "interband_onset_eV": null, "reflectance_percent": {"450 nm": 59, "550 nm": 61, "633 nm": 69, "650 nm": 72}, "permittivity_at_633_nm": {"ε1": -11, "ε2": 12}, "interband_ε2": {"0.5 eV": 59, "0.75 eV": 39, "1 eV": 28, "1.25 eV": 21, "1.5 eV": 13, "2 eV": 11, "3 eV": 9.1, "5 eV": 6.9}, "plasmonic_quality_−ε1/ε2_at_633_nm": 0.97, "colour_CIELAB": {"L*": 83, "a*": 3, "b*": 3, "C*": 4}, "sunlight_absorbed_by_an_opaque_piece_percent": 25, "daylight_through_a_10_nm_film_percent": 30, "width_of_hyperbolic_range_eV": 0.0, "absorption_of_a_small_sphere_in_water_um2_per_um3": {"400 to 700 nm": 21, "700 to 1350 nm": 2.7}, "mean_interband_ε2_from_800_to_2500_nm": 30}, "ground_state": {"method": "r²SCAN", "program": "dft", "energy_above_hull_meV_per_atom": 17, "magnetic_order": "none"}, "notes_on_the_results": {"notes": ["The free electrons' plasma energy is 7.67 eV (8.0 perpendicular to the ab plane, 7.8 along b and 7.1 along a). The plasmon is given for light polarised in the direction in which the crystal conducts best. With the transitions between bands, the lowest plasmon lies at 17.54 eV, where that polarisation's ε₁ rises through zero and ε₂, with the free electrons' part, is 0.83.", "For light polarised in the direction in which the crystal conducts best, the ε₂ of the transitions between bands is already over 1 at 0.3 eV, the lowest energy that is looked at, so no onset is given. A clear window, in which it stays under 1 just above the plasmon, is looked for only where the plasmon lies under 5 eV.", "At 633 nm, depending on the polarisation, the reflectance runs from 68 to 71%, a contrast of 3 points.", "The absorption of a small sphere of it in water has no strong, clear peak between 0.5 and 5 eV, but rises to 67 μm² per μm³ by 5 eV. The sphere's plasmon needs ε₁ near −3.5 and a small ε₂.", "From 4.00 eV to 4.31 eV, ε₁ is negative for one polarisation and positive for another. But to count as hyperbolic it has to be larger in size than ε₂ in both, and no such range is 0.05 eV wide. Within that stretch it comes nearest at 4.12 eV, where ε is −2.0 + 6.5i at 11° from c and 0.29 + 7.6i along b."]}, "run_times": {"this_property": ["r²SCAN single point with independent-particle optics (6 atoms, 972 k-points, 24 empty bands): 24 min on 4 vCPUs (AMD EPYC)."]}}